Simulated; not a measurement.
{"formula": "C20H22Mo2N2O8", "space_group": "P-1", "property": "band gap", "method": {"name": "HSE06, without phonons or spin–orbit coupling, but for the values that name the coupling", "program": "dft", "known_error": "In our tests on 150 semiconductors to which it gave 1 to 4 eV, HSE06 missed the measured gap by 0.3 eV on average, and was up to about 1 eV too narrow in ionic ones."}, "notes": ["Coordinates of k are in the reciprocal axes of the conventional cell."], "values": {"band_gap_eV": 1.22, "gap_type": "indirect, but nearly direct", "valence_top_at": "zone-boundary point k = (−0.5, 0.5, 0.5)", "conduction_bottom_at": "zone-boundary point k = (0.5, 0, 0)", "least_direct_gap_eV": 1.24, "least_direct_gap_at": "zone-boundary point k = (0.5, 0, 0)", "band_gap_with_spin_orbit_eV": 1.22}, "structure": {"cell": {"a": 7.475, "b": 8.306, "c": 9.578, "alpha": 99.14, "beta": 112.93, "gamma": 102.27}, "sites": [["N", "2i", 0.2499, 0.1902, 0.29], ["H", "2i", -0.0142, 0.118, 0.0838], ["H", "2i", 0.0445, 0.5047, 0.8284], ["H", "2i", 0.0824, 0.4577, 0.356], ["H", "2i", 0.1355, 0.2797, 0.9417], ["H", "2i", 0.2218, 0.5819, 0.273], ["H", "2i", 0.2991, 0.8633, 0.176], ["H", "2i", 0.2996, 0.5367, 0.6328], ["H", "2i", 0.3204, 0.4065, 0.8388], ["H", "2i", 0.3817, 0.7849, 0.035], ["H", "2i", 0.4028, 1.0032, 0.0837], ["H", "2i", 0.4745, 0.7239, 0.5146], ["Mo", "2i", 0.0605, 0.0714, 0.4388], ["C", "2i", 0.0579, 0.7108, 0.3671], ["C", "2i", 0.083, 0.552, 0.2891], ["C", "2i", 0.1454, 0.1935, 0.1412], ["C", "2i", 0.23, 0.287, 0.063], ["C", "2i", 0.3789, 0.0733, 0.7404], ["C", "2i", 0.4124, 0.8931, 0.1315], ["C", "2i", 0.4339, 0.3902, 0.1438], ["C", "2i", 0.446, 0.2842, 0.3661], ["C", "2i", 0.4646, 0.499, 0.9235], ["C", "2i", 0.4578, 0.6134, 0.7004], ["O", "2i", 0.0191, 0.2967, 0.5353], ["O", "2i", 0.1069, 0.8488, 0.3311], ["O", "2i", 0.2255, 0.9833, 0.7508], ["O", "2i", 0.3566, 0.1355, 0.6235]], "relaxed_in": "r²SCAN+rVV10", "starting_structure": "a measured one from the Crystallography Open Database"}, "ground_state": {"method": "r²SCAN+rVV10", "program": "dft", "energy_above_hull_meV_per_atom": 191, "band_gap_eV": 0.67, "magnetic_order": "none"}, "notes_on_the_results": {"notes": ["Spin–orbit coupling doesn't change the gap in r²SCAN on this structure, and so is taken not to change HSE06's."]}, "run_times": {"this_property": ["HSE06 single point with band energies (54 atoms, 24 k-points, bands at 8 k-points): 51 s on 32 vCPUs (AMD EPYC).", "r²SCAN single point, 2 runs (54 atoms): 9 s (18 k-points) and 23 s (100 k-points) on 16 vCPUs (AMD EPYC).", "r²SCAN single point with band energies, 3 runs (54 atoms, 48 k-points): from 20 s (bands at 30 k-points) to 37 s (bands at 180 k-points) on 16 vCPUs (AMD EPYC), summing to 88 s.", "r²SCAN+SOC single point with band energies (54 atoms, 36 k-points, with a search for the band edges over many further k-points): 54 s on 16 vCPUs (AMD EPYC).", "Together these used 74 vCPU-minutes.", "Of these, the runs added for a study of the band edges with spin–orbit coupling (methods run: r²SCAN, r²SCAN+SOC) used 46 vCPU-minutes.", "A calculation may also rest on runs that weren't added for it."]}}